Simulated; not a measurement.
{"formula": "FeNi", "space_group": "Pmma", "property": "band gap", "method": {"name": "HSE06, without phonons or spin–orbit coupling", "program": "dft", "known_error": "In our tests HSE06 closed several narrow gaps, of up to 0.3 eV, and an optical one of 0.75 eV. A zero can also be false where the real crystal has a lower symmetry."}, "notes": ["The remaining notes are on the crystal's structure and ground state.", "r²SCAN puts the magnetic metals Cr, Fe and Co too low in energy beside many of their compounds, so one that has been made can seem unstable, most of all where that element is among its competing phases.", "r²SCAN can give a metal moments that are too large, or that the real one lacks, and can choose the wrong order."], "caution": "The crystal's structure or ground state is in some doubt; see the notes after the results.", "values": {"band_gap_eV": 0.0}, "structure": {"cell": {"a": 4.162, "b": 2.497, "c": 4.333}, "sites": [["Fe", "2e", 0.25, 0, 0.1881], ["Ni", "2f", 0.25, 0.5, 0.6799]], "relaxed_in": "r²SCAN", "starting_structure": "a calculated one from the Alexandria database"}, "ground_state": {"method": "r²SCAN", "program": "dft", "energy_above_hull_meV_per_atom": 40, "band_gap_eV": 0.0, "magnetic_order": "ferromagnetic"}, "notes_on_the_results": {"notes": ["Neither spin has a gap at the Fermi level in HSE06.", "The remaining notes are on the crystal's structure and ground state.", "The crystal lies 40 meV per atom above another structure of this formula, a measured one (COD 9010017) in space group P4/mmm."]}, "run_times": {"this_property": ["HSE06 single point with band energies (4 atoms, 432 k-points, bands at 11 k-points, spin-polarised): 4.4 min on 16 vCPUs (AMD EPYC).", "HSE06 single point (4 atoms, 432 k-points, spin-polarised): 1.7 min on 16 vCPUs (AMD EPYC).", "Together these used 98 vCPU-minutes."]}}